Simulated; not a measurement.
{"formula": "Hf4Fe3Cu", "space_group": "P4/mmm", "property": "magnetic ordering temperature, exchange couplings and magnons", "method": {"name": "r²SCAN linear response, with a classical Monte Carlo", "program": "The DFT code and UppASD 6.0.2"}, "notes": ["The spins are turned slightly, with all the electrons free to relax, and the energy is mapped on E = −Σ J e·e over pairs of unit vectors, so a positive J favours parallel spins.", "The Curie–Weiss temperature is much rougher than an ordering temperature, and can have the wrong sign where couplings compete.", "A coupling's neighbours are the number of such pairs that an atom of its first site has, on average.", "An element's sites are numbered as they come in the structure.", "The values leave out spin–orbit coupling.", "The remaining notes are on the crystal's structure and ground state.", "r²SCAN puts the magnetic metals Cr, Fe and Co too low in energy beside many of their compounds, so one that has been made can seem unstable, most of all where that element is among its competing phases.", "r²SCAN can give a metal moments that are too large, or that the real one lacks, and can choose the wrong order."], "caution": "The crystal's structure or ground state is in some doubt; see the notes after the results.", "values": {"curie_temperature_K": 403, "mean_field_temperature_K": 552, "curie_weiss_temperature_K": 471, "model_keeps_the_order": true, "magnon_bandwidth_meV": 406, "mean_spins_by_hirshfeld_partitioning_μB": {"Fe1": 1.11, "Fe2": 1.21}, "chief_couplings": [{"pair": "Fe1–Fe2", "distance_Å": 3.15, "neighbours": 2, "spins": "opposed", "J_meV": 15.9}, {"pair": "Fe1–Fe2", "distance_Å": 4.46, "neighbours": 8, "spins": "opposed", "J_meV": -2.3}, {"pair": "Fe1–Fe2", "distance_Å": 5.47, "neighbours": 8, "spins": "opposed", "J_meV": -3.1}, {"pair": "Fe1–Fe1", "distance_Å": 3.17, "neighbours": 4, "spins": "parallel", "J_meV": 17.4}, {"pair": "Fe1–Fe1", "distance_Å": 6.33, "neighbours": 4, "spins": "parallel", "J_meV": 11.4}, {"pair": "Fe2–Fe2", "distance_Å": 3.17, "neighbours": 4, "spins": "parallel", "J_meV": 24.5}, {"pair": "Fe2–Fe2", "distance_Å": 6.33, "neighbours": 4, "spins": "parallel", "J_meV": 6.9}, {"pair": "Fe2–Fe2", "distance_Å": 6.38, "neighbours": 1, "spins": "parallel", "J_meV": 11.0}]}, "structure": {"cell": {"a": 3.167, "c": 12.668}, "sites": [["Hf", "2g", 0, 0, 0.1223], ["Hf", "2g", 0, 0, 0.3668], ["Fe", "1c", 0.5, 0.5, 0], ["Fe", "2h", 0.5, 0.5, 0.2484], ["Cu", "1d", 0.5, 0.5, 0.5]], "relaxed_in": "r²SCAN", "starting_structure": "a calculated one from the Alexandria database"}, "ground_state": {"method": "r²SCAN", "program": "dft", "energy_above_hull_meV_per_atom": 71, "magnetic_order": "ferrimagnetic", "kind_of_order_is_decided_in_this_method": false}, "notes_on_the_results": {"notes": ["In this calculation it is a metal. The moment on Hf2 (0.35 μB) counts as induced, and not as a spin. Induced moments are by Hirshfeld's partitioning. The spins of Fe1 and Fe2 are given the atoms' own moments, by Hirshfeld's partitioning, since the DFT code's figure for the moment that turns with each is much smaller, or of the other sign. The magnons depend on that choice, and are rough.", "All of one atom's couplings add up to: Fe1 +115, Fe2 +147 meV. In such a sum each counts as positive where it favours this order. The model fades them out between 12 and 24 Å, and each sum is of the faded ones, though the chief couplings are given whole. In the model, parallel spins lie 8.3 meV per spin above this order, with the structure held.", "In the model this order is stable against every small turn, so no spiral, canting or other order lies lower.", "Pairs with the small moments of Fe1 carry 48% of the couplings. Such moments change their size as they turn, which the model leaves out, so the temperatures are rough. In a ferrimagnet the Curie–Weiss temperature describes only the susceptibility far above the transition, and says little about the transition itself.", "The magnons are from linear spin-wave theory without anisotropy, and the long waves' energy doesn't go as the square of their wavevector, so no stiffness is given for them. The higher magnons would be broadened by the electrons' spin flips.", "The response is on a k-mesh of 784 points, with a smearing of 0.1 eV.", "A metal's distant couplings converge slowly. In our test on 142 metals of up to 16 atoms, by the force theorem, a k-mesh 1.5 times as fine, with the couplings faded out by 36 Å, changed the mean-field temperature by a median 1%. It changed those stiffnesses and magnon speeds that we would give as values by a median 3%, and one in ten by over 14%, and it reversed the order's stability against small turns in 9 of the metals.", "The remaining notes are on the crystal's structure and ground state.", "The magnetic order is undecided, since the lowest states are too close to rank with confidence."]}, "run_times": {"this_property": ["r²SCAN single point (8 atoms, 144 k-points, spin-polarised, light settings): 12 s on 4 vCPUs (AMD EPYC).", "r²SCAN single point with exchange couplings (8 atoms, 784 k-points, spin-polarised): 6.9 min on 16 vCPUs (Intel Xeon).", "UppASD, classical Heisenberg Monte Carlo temperature scan with the model's ground state and spin waves (3 spins and 2,063 couplings per cell, supercells of some thousands of spins): 12 min on 4 vCPUs (AMD EPYC).", "Together these used 2.7 vCPU-hours."]}}